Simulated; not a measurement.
{"material": "amorphous SiO₂/largely crystalline HfO₂ with an oxide layer of 50% Ga and 50% Zr", "family": "dipole layers between amorphous silica and largely crystalline hafnia", "design": {"dopant": "Zr", "codopant": "Ga", "share": 50}, "added_cations_1e14_per_cm2": {"Ga": 3.63, "Zr": 3.63}, "method": "Learned potentials made this structure. NEP89 quenched the two films, and PET-MAD relaxed them, and then, with every mass set to 25 u, melted the middle of the stack at 5000 K, held it at 3200 K for 4.5 ps, cooled it to 1400 K in 9 ps and then to 100 K, and relaxed it. r²SCAN at 500 eV (PAW, Γ point, dipole correction) then relaxed it for up to 12 steps, towards 0.12 eV/Å. Atoms tagged 0 stayed where the potentials put them, and those tagged 2 moved as one body. The undoped stacks' and crystalline oxides' values were calculated beforehand in the DFT code, with the same PAW files. A threshold shift is the vacuum step of a blank, which is the same stack with a layer of HfO₂, less this stack's.", "check_against_measurements": "This method missed its check: for six elements, differences between mean shifts were 0.32 V off, where 0.25 was allowed and predicting no change gives 0.44. That supports a large change's direction, and not its size. The other quantities are unchecked. No measured shift was compared for Ga. No measured shift was compared for Zr.", "limits": "There is no silicon channel, gate metal or fixed charge, and the layer was put at the interface by hand. The potentials have no explicit long-range electrostatics. PET-MAD's energies favour large dipoles more than r²SCAN's do, so it probably exaggerates differences between layers. The slab's free faces can set its gap. The melt's height is fixed by an assumed volume for each oxide, which the added thickness mostly repeats.", "note": "This is one small glass. Its step scatters from glass to glass by 0.6 to 1.2 V, depending on the layer, so only the mean of many is a prediction. A state's shares are as the DFT code divides it among the atoms, and another division would give other shares.", "zero_of_the_shifts": "The blank only adds HfO₂ to HfO₂, which should shift nothing, yet its vacuum step lies 0.26 ± 0.05 V from that of the stack with no layer, for an unknown cause. So the zero of these shifts is unsure by about that much, and those from the blank were mostly more negative than the measured ones.", "threshold_shift_of_all_cells_V": {"mean": 0.006, "standard_error": 0.062, "cells": 125, "mean_from_the_stack_with_no_layer": 0.278}, "r2SCAN": {"vacuum_step_hafnia_less_silica_eV": -2.437, "slab_gap_eV": 3.927, "highest_filled_state_shares": {"Si": 0.01, "O": 0.95, "Hf": 0.0, "Zr": 0.01, "Ga": 0.03}, "lowest_empty_state_shares": {"Si": 0.0, "O": 0.4, "Hf": 0.6, "Zr": 0.0, "Ga": 0.0}, "threshold_shift_V": 0.964, "largest_force_left_eV_per_angstrom": 0.115, "dopants": {"Ga": {"effective_coordination_number": 3.76, "oxygen_bond_angstrom": 1.839, "share_of_its_oxygens_on_Si": 0.33, "share_of_its_oxygens_on_Hf": 0.47}, "Zr": {"effective_coordination_number": 4.46, "oxygen_bond_angstrom": 2.014, "share_of_its_oxygens_on_Si": 0.47, "share_of_its_oxygens_on_Hf": 0.41}}, "Si_O_Si_bridges": 42, "oxygens_on_one_Si": 12, "O_O_bonds": 0}, "structure_from_the_learned_potentials": {"cell_angstrom": [10.5, 10.5, 29.0], "elements": "Si Si O O O O O Si O O Si O O O Si O O O Si O O Si Si O O O O Si O O O O Si O Si O Si O Si O O O O O Si O Si Si Si O O Si Si O O O O O O Si O O O O O Si O Si Si O Si O O O O Hf O Hf Hf Hf O O O O O O Hf Hf Hf O O O Hf Hf Hf O O O O O Hf O O O O Hf Hf O O Hf O Hf O O O Hf Hf O O O Hf Hf O O Hf O Hf Hf O Hf O Hf O O O O O O O O O O O O Zr Ga O O Ga O Ga O O O Zr O O O Zr Zr Ga O O O O O", "tags": "0001110101000000110010010001101100011110110111111000000001011011000101102221221221121121121221121121222211112222121212121211112221221111111122221111111111111111111111", "positions_angstrom": [[7.484, 8.54, 6.227], [7.099, 0.85, 6.216], [1.597, 6.34, 5.885], [5.501, 0.095, 11.831], [4.481, 8.071, 12.147], [3.045, 10.34, 12.315], [4.735, 9.194, 8.894], [3.087, 8.771, 11.848], [6.748, 2.186, 5.349], [7.379, 1.793, 11.901], [2.865, 2.581, 6.352], [6.34, 3.605, 7.46], [8.898, 7.745, 6.274], [1.711, 3.65, 5.915], [1.023, 4.974, 6.526], [5.766, 0.5, 7.115], [2.063, 3.689, 12.703], [6.447, 4.387, 14.695], [5.43, 6.338, 5.991], [4.28, 2.982, 5.712], [10.403, 8.679, 11.142], [6.027, 9.98, 8.366], [9.657, 0.68, 8.046], [9.999, 2.358, 11.45], [5.428, 6.012, 7.606], [2.886, 7.628, 7.842], [1.308, 4.886, 8.128], [3.57, 3.8, 12.067], [1.16, 6.428, 10.503], [9.919, 5.189, 6.335], [6.687, 0.364, 9.558], [10.169, 6.578, 12.698], [6.574, 5.019, 8.243], [10.076, 2.051, 8.84], [5.82, 3.424, 5.919], [1.591, 2.718, 10.096], [6.928, 0.432, 11.171], [4.263, 5.066, 12.71], [0.66, 7.389, 11.73], [6.456, 7.503, 5.561], [3.777, 1.256, 10.164], [10.04, 4.527, 9.869], [7.07, 8.876, 7.775], [6.956, 6.36, 12.424], [6.989, 5.862, 14.981], [6.583, 4.991, 9.841], [9.674, 5.572, 13.844], [4.119, 0.918, 11.737], [9.029, 9.035, 10.385], [3.097, 2.569, 7.952], [2.08, 8.963, 5.756], [1.762, 10.338, 6.586], [2.645, 7.499, 6.237], [8.332, 1.097, 7.236], [2.472, 10.2, 8.03], [7.482, 9.965, 5.415], [10.321, 6.966, 8.285], [2.663, 8.739, 10.269], [4.007, 6.961, 5.548], [0.468, 5.742, 9.23], [9.366, 0.551, 17.731], [2.395, 1.121, 5.831], [9.405, 9.983, 9.116], [3.745, 3.844, 10.418], [0.201, 0.15, 6.915], [9.241, 6.435, 7.164], [7.943, 5.784, 7.855], [0.026, 2.957, 10.068], [3.154, 8.936, 8.764], [1.917, 7.915, 12.588], [3.086, 2.609, 9.567], [5.884, 4.93, 5.263], [5.568, 4.197, 21.72], [5.571, 7.697, 21.714], [8.096, 0.704, 21.915], [0.116, 7.778, 19.58], [8.093, 7.702, 21.912], [4.312, 0.697, 23.298], [5.299, 0.8, 19.657], [9.562, 4.2, 23.31], [2.842, 7.694, 21.905], [4.139, 7.236, 17.842], [4.106, 5.839, 19.926], [0.321, 0.71, 21.716], [1.319, 4.328, 18.207], [1.448, 6.026, 20.094], [4.313, 4.195, 23.303], [7.958, 2.488, 18.116], [2.787, 9.428, 18.163], [5.602, 2.449, 23.678], [9.429, 2.379, 19.598], [0.318, 4.197, 21.727], [9.562, 7.7, 23.299], [8.0, 6.149, 18.374], [10.407, 4.237, 19.626], [3.162, 2.443, 23.732], [1.48, 9.398, 20.059], [9.413, 9.51, 19.816], [0.354, 9.452, 23.661], [3.296, 3.911, 15.351], [1.73, 9.448, 22.194], [0.32, 7.696, 21.716], [2.846, 0.7, 21.907], [3.163, 9.445, 23.719], [1.542, 0.504, 18.151], [0.106, 0.648, 19.582], [5.243, 4.05, 19.583], [6.589, 7.871, 18.272], [8.412, 5.955, 23.731], [9.565, 0.701, 23.301], [5.573, 0.707, 21.718], [1.726, 2.447, 22.206], [1.595, 7.696, 18.074], [5.601, 9.448, 23.665], [4.068, 2.456, 19.879], [6.978, 5.95, 22.203], [2.483, 2.463, 18.239], [8.093, 4.2, 21.924], [5.745, 6.942, 14.605], [3.163, 5.95, 23.729], [5.216, 7.575, 19.696], [6.98, 9.452, 22.202], [1.412, 2.42, 19.979], [9.458, 6.077, 19.872], [7.936, 9.528, 18.354], [6.275, 3.659, 17.823], [4.311, 7.695, 23.293], [1.726, 5.944, 22.206], [8.415, 9.451, 23.73], [2.652, 5.868, 18.486], [0.352, 5.952, 23.677], [6.978, 2.451, 22.208], [6.736, 9.579, 20.072], [4.019, 0.936, 17.925], [6.644, 0.769, 18.098], [1.269, 2.365, 16.494], [6.673, 5.88, 19.928], [9.125, 7.805, 18.003], [8.885, 4.368, 18.168], [4.205, 9.384, 19.576], [8.414, 2.45, 23.737], [5.602, 5.949, 23.67], [0.354, 2.447, 23.68], [2.842, 4.196, 21.921], [1.538, 3.455, 14.597], [5.342, 0.326, 16.581], [6.735, 9.486, 16.348], [3.829, 4.148, 17.929], [10.08, 1.642, 16.182], [5.351, 1.748, 15.525], [5.196, 6.572, 12.76], [8.456, 2.458, 16.211], [10.405, 1.852, 14.336], [8.949, 4.315, 13.139], [8.905, 2.408, 13.004], [8.52, 6.286, 14.74], [6.818, 6.101, 16.609], [0.379, 5.039, 14.787], [5.143, 3.583, 15.988], [5.52, 7.914, 16.42], [7.399, 6.318, 10.735], [4.038, 9.376, 16.431], [6.664, 2.462, 20.069], [8.283, 7.656, 9.993], [4.194, 2.329, 12.524], [8.105, 9.848, 11.46]]}, "structure_after_r2SCAN": {"cell_angstrom": [10.5, 10.5, 29.0], "elements": "Si Si O O O O O Si O O Si O O O Si O O O Si O O Si Si O O O O Si O O O O Si O Si O Si O Si O O O O O Si O Si Si Si O O Si Si O O O O O O Si O O O O O Si O Si Si O Si O O O O Hf O Hf Hf Hf O O O O O O Hf Hf Hf O O O Hf Hf Hf O O O O O Hf O O O O Hf Hf O O Hf O Hf O O O Hf Hf O O O Hf Hf O O Hf O Hf Hf O Hf O Hf O O O O O O O O O O O O Zr Ga O O Ga O Ga O O O Zr O O O Zr Zr Ga O O O O O", "tags": "0001110101000000110010010001101100011110110111111000000001011011000101102221221221121121121221121121222211112222121212121211112221221111111122221111111111111111111111", "positions_angstrom": [[7.484, 8.54, 6.227], [7.099, 0.85, 6.216], [1.597, 6.34, 5.885], [5.478, 0.117, 11.857], [4.44, 8.08, 12.096], [3.011, 10.342, 12.318], [4.735, 9.194, 8.894], [3.042, 8.78, 11.832], [6.748, 2.186, 5.349], [7.332, 1.831, 11.843], [2.865, 2.581, 6.352], [6.34, 3.605, 7.46], [8.898, 7.745, 6.274], [1.711, 3.65, 5.915], [1.023, 4.974, 6.526], [5.766, 0.5, 7.115], [2.03, 3.763, 12.698], [6.349, 4.531, 14.765], [5.43, 6.338, 5.991], [4.28, 2.982, 5.712], [10.394, 8.721, 11.138], [6.027, 9.98, 8.366], [9.657, 0.68, 8.046], [10.004, 2.391, 11.456], [5.428, 6.012, 7.606], [2.886, 7.628, 7.842], [1.308, 4.886, 8.128], [3.549, 3.814, 12.076], [1.138, 6.432, 10.508], [9.919, 5.189, 6.335], [6.664, 0.369, 9.559], [10.093, 6.627, 12.655], [6.574, 5.019, 8.243], [10.076, 2.051, 8.84], [5.82, 3.424, 5.919], [1.591, 2.748, 10.094], [6.895, 0.437, 11.165], [4.277, 5.055, 12.742], [0.625, 7.414, 11.711], [6.456, 7.503, 5.561], [3.759, 1.266, 10.173], [10.027, 4.534, 9.859], [7.07, 8.876, 7.775], [6.912, 6.424, 12.415], [6.914, 6.003, 14.999], [6.579, 4.991, 9.844], [9.563, 5.636, 13.795], [4.085, 0.925, 11.742], [9.011, 9.051, 10.385], [3.097, 2.569, 7.952], [2.08, 8.963, 5.756], [1.762, 10.338, 6.586], [2.645, 7.499, 6.237], [8.332, 1.097, 7.236], [2.472, 10.2, 8.03], [7.482, 9.965, 5.415], [10.321, 6.966, 8.285], [2.627, 8.754, 10.258], [4.007, 6.961, 5.548], [0.46, 5.744, 9.225], [9.248, 0.708, 17.747], [2.395, 1.121, 5.831], [9.386, 9.991, 9.115], [3.746, 3.852, 10.432], [0.201, 0.15, 6.915], [9.241, 6.435, 7.164], [7.943, 5.784, 7.855], [0.025, 2.971, 10.055], [3.154, 8.936, 8.764], [1.879, 7.925, 12.586], [3.086, 2.624, 9.564], [5.884, 4.93, 5.263], [5.373, 4.391, 21.743], [5.375, 7.891, 21.736], [7.9, 0.898, 21.937], [-0.037, 7.972, 19.599], [7.897, 7.896, 21.934], [4.116, 0.891, 23.32], [5.14, 0.99, 19.671], [9.366, 4.393, 23.332], [2.646, 7.888, 21.927], [4.032, 7.375, 17.838], [3.928, 6.038, 19.964], [0.126, 0.904, 21.739], [1.168, 4.519, 18.222], [1.276, 6.209, 20.11], [4.118, 4.389, 23.326], [7.806, 2.69, 18.14], [2.655, 9.62, 18.15], [5.406, 2.643, 23.7], [9.266, 2.554, 19.617], [0.122, 4.391, 21.749], [9.366, 7.894, 23.321], [7.859, 6.338, 18.429], [10.258, 4.422, 19.642], [2.967, 2.637, 23.755], [1.299, 9.589, 20.091], [9.242, 9.701, 19.853], [0.158, 9.646, 23.683], [3.152, 4.022, 15.389], [1.534, 9.642, 22.216], [0.124, 7.89, 21.738], [2.65, 0.894, 21.93], [2.967, 9.639, 23.741], [1.425, 0.689, 18.197], [-0.046, 0.83, 19.597], [5.072, 4.24, 19.608], [6.452, 8.054, 18.297], [8.216, 6.149, 23.754], [9.37, 0.895, 23.324], [5.377, 0.901, 21.741], [1.53, 2.641, 22.229], [1.471, 7.894, 18.111], [5.406, 9.642, 23.688], [3.902, 2.642, 19.898], [6.782, 6.144, 22.226], [2.329, 2.661, 18.244], [7.898, 4.394, 21.946], [5.667, 7.068, 14.601], [2.968, 6.144, 23.752], [5.059, 7.758, 19.705], [6.785, 9.646, 22.224], [1.242, 2.623, 19.991], [9.297, 6.269, 19.913], [7.788, 9.711, 18.379], [6.132, 3.866, 17.856], [4.115, 7.888, 23.316], [1.53, 6.138, 22.228], [8.219, 9.645, 23.752], [2.506, 6.058, 18.506], [0.157, 6.146, 23.7], [6.782, 2.645, 22.231], [6.558, 9.765, 20.092], [3.897, 1.134, 17.926], [6.512, 0.953, 18.129], [1.128, 2.516, 16.518], [6.499, 6.069, 19.958], [8.991, 7.988, 18.04], [8.742, 4.559, 18.207], [4.038, 9.563, 19.578], [8.218, 2.644, 23.76], [5.406, 6.143, 23.692], [0.158, 2.641, 23.703], [2.647, 4.39, 21.943], [1.439, 3.535, 14.568], [5.213, 0.488, 16.587], [6.605, 9.654, 16.371], [3.684, 4.342, 17.953], [9.933, 1.823, 16.204], [5.256, 1.92, 15.552], [5.153, 6.599, 12.746], [8.312, 2.632, 16.254], [10.276, 1.974, 14.364], [8.829, 4.386, 13.086], [8.834, 2.471, 12.943], [8.445, 6.387, 14.707], [6.776, 6.312, 16.618], [0.265, 5.105, 14.741], [5.006, 3.743, 16.017], [5.417, 8.06, 16.42], [7.406, 6.303, 10.741], [3.924, 9.541, 16.462], [6.488, 2.655, 20.097], [8.281, 7.658, 10.015], [4.121, 2.328, 12.547], [8.083, 9.869, 11.459]]}, "run_times": ["melt and quench of 2 cells with the learned potential PET-MAD, 64 runs (166 atoms): 2,154 to 4,766 s each on 4 vCPUs (AMD EPYC, Intel Xeon).", "r²SCAN relaxation, 128 runs (166 atoms): 99 to 749 s each on 16 vCPUs (AMD EPYC, Intel Xeon).", "HSE06 single point, 4 runs (166 atoms): 464 to 892 s each on 16 vCPUs (AMD EPYC, Intel Xeon)."]}